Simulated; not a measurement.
{"formula": "C14H10N2O", "space_group": "P-1", "property": "spin–orbit splittings at the band edges", "method": {"name": "r²SCAN with spin–orbit coupling", "program": "dft", "known_error": "In our tests on 11 semiconductors with no atom heavier than tellurium, r²SCAN's split-off energies were typically 5% under the measured ones (in Carrier and Wei, arXiv:cond-mat/0403409), while its gaps are usually too narrow, and its spin splittings have had only one test against measurement (Sakano et al., arXiv:1205.3005)."}, "notes": ["The bands, and so the gap, were made self-consistent with spin–orbit coupling, with no atom moved.", "The crystal has an inversion, which with time reversal keeps every level twofold, so no band's spins are split.", "Coordinates of k are in the reciprocal axes of the conventional cell.", "The remaining notes are on the crystal's structure and ground state.", "In a crystal of molecules, the gap in r²SCAN+rVV10 was typically 35 to 45% narrower than by G₀W₀ in our tests."], "values": {"r²SCAN_gap_without_the_coupling_eV": 2.95, "r²SCAN_gap_with_the_coupling_eV": 2.96, "valence_top_at": "zone-boundary point k = (0.5, 0.5, 0.5)", "conduction_bottom_at": "near k = (0.37, 0.42, 0.17)", "valence_spin_splitting_meV": 0, "valence_spin_splitting_coefficient_α_eV_Å": 0, "conduction_spin_splitting_meV": 0, "conduction_spin_splitting_coefficient_α_eV_Å": 0}, "structure": {"cell": {"a": 7.802, "b": 8.614, "c": 8.761, "alpha": 67.04, "beta": 73.76, "gamma": 74.84}, "sites": [["C", "2i", 0.0026, 0.3322, 0.2183], ["C", "2i", 0.0464, 0.9311, 0.7889], ["C", "2i", 0.0517, 0.5148, 0.7412], ["C", "2i", 0.0635, 0.5961, 0.2152], ["C", "2i", 0.11, 0.7912, 0.7345], ["C", "2i", 0.1295, 0.0446, 0.1171], ["C", "2i", 0.179, 0.3061, 0.121], ["C", "2i", 0.245, 0.5657, 0.1226], ["C", "2i", 0.2428, 0.1607, 0.0733], ["C", "2i", 0.2911, 0.7762, 0.625], ["C", "2i", 0.3194, 0.743, 0.475], ["C", "2i", 0.392, 0.2082, 0.4455], ["C", "2i", 0.4412, 0.8015, 0.6638], ["C", "2i", 0.4918, 0.7343, 0.3752], ["H", "2i", 0.0195, 0.711, 0.248], ["H", "2i", 0.1333, 0.0249, 0.7531], ["H", "2i", 0.188, 0.484, 0.6743], ["H", "2i", 0.18, 0.9315, 0.0807], ["H", "2i", 0.2084, 0.7267, 0.4342], ["H", "2i", 0.2745, 0.1864, 0.4181], ["H", "2i", 0.38, 0.1414, 0.0024], ["H", "2i", 0.4205, 0.3992, 0.01], ["H", "2i", 0.4272, 0.8281, 0.7783], ["H", "2i", 0.4866, 0.2939, 0.7398], ["O", "2i", 0.3594, 0.6601, 0.0839], ["N", "2i", 0.2888, 0.4245, 0.0752], ["N", "2i", 0.3641, 0.2418, 0.5878]], "relaxed_in": "r²SCAN+rVV10", "starting_structure": "a measured one from the Crystallography Open Database"}, "ground_state": {"method": "r²SCAN+rVV10", "program": "dft", "energy_above_hull_meV_per_atom": 184, "magnetic_order": "none"}, "notes_on_the_results": {"notes": ["Without the coupling, neither edge is a threefold level that lies clear of the other bands, so no split-off energy is given."]}, "run_times": {"this_property": ["r²SCAN single point, 2 runs (54 atoms): 6 s (3×3×3 k-mesh) and 11 s (80 k-points) on 16 vCPUs.", "r²SCAN single point with band energies, 3 runs (54 atoms, 3×3×3 k-mesh): from 9 s (bands at 15 k-points) to 29 s (bands at 106 k-points) on 16 vCPUs, summing to 49 s.", "r²SCAN+SOC single point with band energies (54 atoms, 3×3×3 k-mesh, with a search for the band edges over many further k-points): 42 s on 16 vCPUs (Intel Xeon).", "Together these used 29 vCPU-minutes."]}}